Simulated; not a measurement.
{"formula": "Mg5SeS4", "space_group": "I4/mmm", "property": "point defect", "of": {"defect": "Cl on S's site", "site": ["S", "4e", 0, 0, 0.1018]}, "method": {"name": "r²SCAN supercell at one k-point, searched from several starting structures in PBEsol, corrected for its size, and set against HSE06's band edges", "program": "VASP 6.6.1, with our DFT code for the band edges and the permittivity, and pydefect 0.10.1 for the correction", "known_error": "Twenty donors' levels were 0.15 eV from measured ones on average, but the seven deeper than 0.1 eV were 0.4 off and the worst 1.4; formation energies were 0.5 eV off for Schottky and Frenkel pairs, nearly all in halides, and a like calculation of neutral oxygen vacancies was 0.8 eV off."}, "notes": ["Charges from +1 to −1 were calculated, in a supercell of 90 atoms whose images lie 11.2 Å apart. There, at one mean-value k-point, away from Γ, VASP relaxed eleven defect structures with PBEsol, and then, with r²SCAN, the best at each charge that the defect held. A relaxation stops, often at its first step in the second functional, once it is predicted to gain under 4 meV more in the first or 8 meV in the second, and that gain is counted. One that runs out of steps may have up to 50 meV left. The size correction (after Kumagai and Oba) uses a static permittivity of 15.5 to 15.9 by axis. Of two sites it is on the one that is lowest at a charge of +1, by 0.10 eV in PBEsol. Its other charges were started only there, and on another site its levels may differ.", "Aligned by the mean electrostatic potential, HSE06's valence-band top lies 0.40 eV below r²SCAN's, and its conduction-band bottom 0.07 eV below r²SCAN's, whose gap is 3.19 eV with the supercell's settings. Unless it is said below, a deep level stays put while those edges move, so its depth changes by that edge's shift.", "The remaining notes are on the crystal's structure and ground state.", "The gap in r²SCAN is typically 20 to 30% too narrow, by our tests."], "caution": "Some of these results are doubtful; see the notes after them.", "structure": {"cell": {"a": 3.722, "c": 26.274}, "sites": [["Mg", "2a", 0, 0, 0], ["Mg", "4e", 0, 0, 0.2003], ["Mg", "4e", 0, 0, 0.3964], ["Se", "2b", 0, 0, 0.5], ["S", "4e", 0, 0, 0.1018], ["S", "4e", 0, 0, 0.2989]], "relaxed_in": "r²SCAN", "starting_structure": "a calculated one from the Alexandria database"}, "values": {"host_band_gap_eV": 3.51, "stable_charges": [1, 0], "transition_levels": [{"charges": "+1/0", "above_valence_band_eV": 3.5, "below_conduction_band_eV": 0.02, "kind": "shallow donor"}], "formation_energy_with_fermi_level_at_valence_band_top_eV": {"+1": -2.39, "0": 1.1}, "formation_energy_with_fermi_level_in_mid_gap_eV": -0.64, "growth_for_these_energies": {"favours_the_defect": "most", "chemical_potentials_from_elements_at_0_K_eV": {"Cl": -3.25, "S": -3.35}, "in_equilibrium_with": ["the phases into which the crystal would decompose, in its place", "elemental Mg", "solid MgS from the Materials Project", "solid MgCl₂ from the Materials Project"]}}, "ground_state": {"method": "r²SCAN", "program": "our DFT code", "energy_above_hull_meV_per_atom": 13, "magnetic_order": "none"}, "notes_on_the_results": {"notes": ["The level (+1/0) is shallow: no deeper state of its electron was found by a search that began in PBEsol, and a hydrogen-like model with a calculated band mass of 0.35 free-electron masses binds it by roughly 0.019 eV.", "At a charge of +1, it has 6 Mg at 2.69 to 2.94 Å, where S had 6 Mg at 2.59 to 2.68 Å.", "These energies put the crystal 13 meV per atom above its competing phases of other formulas, which is within the functional's error, so it is taken as level with them, which narrows the chemical potentials' range or fixes them.", "At a charge of −1 the extra electrons spread widely from each of the search's usual starting structures that settled in PBEsol, whose conduction band lies too low. So four distorted starting structures were relaxed again at a k-point where that band lies 0.25 eV higher. None gave a settled structure with those electrons localised in the gap. A DX centre isn't ruled out.", "Cl₂ is taken as no richer than at 1000 K and 1 bar, and all else is at 0 K. With the Fermi level less than 2.39 eV above the valence-band top its energy is below zero, so it would form until it had pushed the Fermi level back.", "Only the nearest neighbours are listed, so longer bonds may be left out. HSE06 often makes so wide a gap too narrow, by a few tenths of an eV or, in the widest, by over 2 eV, so levels may lie further from one edge or both than is given, and one just inside the true gap may be missed. The edges' error also passes into the formation energies of charged states, and of those with a shallow or localised carrier."]}, "run_times": {"this_property": ["Our DFT code, r²SCAN single point (10 atoms, 49 k-points): 6 s on 4 vCPUs (AMD EPYC).", "Our DFT code, HSE06 single point with band energies (10 atoms, 25 k-points, bands at 4 k-points): 22 s on 16 vCPUs (AMD EPYC).", "Our DFT code, r²SCAN single point with band energies (10 atoms, 144 k-points, bands at 4 k-points): 6 s on 4 vCPUs (AMD EPYC).", "Our DFT code, r²SCAN DFPT Γ-point phonons, permittivity and Born charges with their ground state (10 atoms, 49 k-points, further k-points of its own for the field's response): 23 s on 16 vCPUs (Intel Xeon).", "pydefect, finite-size charge corrections, 10 runs: 2 to 3 s each on 4 vCPUs (AMD EPYC), summing to 29 s.", "Its runs, timed or not, include those on the perfect crystal, and any on an element, but not those behind its hull of competing phases."]}}